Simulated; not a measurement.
{"formula": "Ba4Sr5Au2", "space_group": "P2/m", "property": "Bader charges", "method": {"name": "r²SCAN+rVV10, with Bader's analysis of the density", "program": "our DFT code", "known_error": "In our tests on over 100 crystals, our DFT code's and VASP's mean charges of an element differed by 0.01 e in the median, and by about 0.3 e at most, in perchlorates, where our DFT code's match a calculation with all the electrons."}, "notes": ["Sites are numbered by element in the order of the structure's list, and are given only where an element's atoms differ by 0.05 e or more.", "A Bader charge is not an oxidation state: in a salt it's usually smaller, and in an alloy it also counts how the atoms share the space.", "Our own script averages the atoms' charges, and gives any maximum of the density on a bond between two like atoms of a non-metal or metalloid to those atoms.", "Electrons between the atoms, as in an electride, count as an atom's unless the density has a maximum there.", "The values leave out spin–orbit coupling."], "caution": "The crystal's structure or ground state is in some doubt; see the notes after the results.", "values": {"mean_charges_e": {"Ba": 0.8, "Sr": 0.16, "Au": -1.99}, "charges_of_unlike_sites_e": {"Ba1": 0.77, "Ba2": 0.83, "Sr1": -0.53, "Sr2": 0.16, "Sr3": 0.5}, "mean_basin_volumes_Å3": {"Ba": 44.0, "Sr": 60.6, "Au": 52.5}}, "structure": {"cell": {"a": 7.414, "b": 4.472, "c": 17.901, "beta": 100.11}, "sites": [["Ba", "2m", 0.1068, 0, 0.2114], ["Ba", "2m", 0.3269, 0, 0.6474], ["Sr", "1b", 0, 0.5, 0], ["Sr", "2n", 0.2194, 0.5, 0.4276], ["Sr", "2n", 0.445, 0.5, 0.8738], ["Au", "2n", 0.3939, 0.5, 0.2787]], "relaxed_in": "r²SCAN+rVV10", "starting_structure": "a calculated one from the Alexandria database"}, "ground_state": {"method": "r²SCAN+rVV10", "program": "our DFT code", "energy_above_hull_meV_per_atom": 78, "magnetic_order": "none", "kind_of_order_is_decided_in_this_method": false}, "notes_on_the_results": {"notes": ["The remaining notes are on the crystal's structure and ground state.", "A rougher run with a net moment of 1 μB held in the primitive cell lay 10.0 meV per atom lower, so a state with moments probably lies lower."]}, "run_times": {"this_property": ["Our DFT code, r²SCAN+rVV10 single point with Bader charges (11 atoms, 168 k-points): 15 s on 16 vCPUs (AMD EPYC)."]}}